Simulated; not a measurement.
{"step": "Al(CH3)2Cl2* → Al(CH3)2Cl* + Cl*", "face": "CoAl(110)", "about": "Part of a network of reactions for the thermal atomic layer deposition of CoAl on itself. The slab was cut from the crystal at rev-vdW-DF2's lattice (a = 2.839 Å), and is 6.2 Å thick, with its lowest 50% of atoms held and Al and Co outermost. It's the face that NiAl and RhAl have lowest in rev-vdW-DF2, and its surface energy is 5% above that of CoAl's own lowest, (210), at the middle of the film's range of chemical potentials. In rev-vdW-DF2's tests of this slab with Cl, CO and an adatom, a finer k-mesh than the energies' moved an energy of adsorption by up to 0.02 eV (0.8%), a wider cell (where the site was the same) by 0.006 eV (0.3%), and more held layers by 0.04 eV (1.9%), where the percentages are of those energies' mean size. The clean slab has no moment in rev-vdW-DF2, but r²SCAN+rVV10 has a magnetic state that is 41 meV an atom lower, which isn't used.", "method": "Plane-wave PAW DFT in our DFT code. rev-vdW-DF2 made the structures and vibrations, from starts that learned potentials proposed, and r²SCAN+rVV10, optB88-vdW and RPBE are single points on those structures. optB88-vdW is close kin to rev-vdW-DF2, so their agreement shows little, and RPBE has no dispersion, so it binds large fragments too weakly. A star marks what is adsorbed. Each fragment is alone in its cell on a clean face, where a film that grows is crowded and rough. Energies are electronic, with no zero-point energy unless they say so. The slab is Al32Co32, with its lowest 32 atoms held, in a cell of 0.91 nm² by 25 Å, with a dipole correction. Its k-mesh is 2×2 shifted for structures and 3×3 shifted for energies, which are extrapolated from a Gaussian smearing of 0.2 eV. Each energy had a search for lower electronic states. rev-vdW-DF2's also tested for a magnet, and the other methods have spin only where it found one. Wavenumbers are with the slab held still, so by the reduced mass the stretch of a bond to one of its atoms is too low, by up to about half where that atom is much the lighter. Reactants and products are each at their lowest found, and apart, from runs that aren't among those timed here. For a metal complex that any cycle doses, a whole silane, H2, O2, O3 and N2O, that is only among the forms in which it lands from the gas. Atoms count as bonded within 1.22 times the sum of their covalent radii plus 0.1 Å, and hollows of different stacking aren't told apart.", "search": "The learned potential PET-MAD began 18 scans and 40 guesses with the bonds half made, and refined the lowest, which it also tried at 24 other places. Another learned potential climbed from 32 copies of the lowest tops. DFT tried 1 of the lowest paths, and a lower one may exist. Moves between sites and conformers are taken to be faster than the step. One calculator jumped between all these structures, which is the likely cause of any warning on its trajectory's energy.", "known_errors": ["Against 15 barriers of small molecules on Ru, Rh, Ir and NiAl, derived from measurements (three are those of functionals that match molecular beams, one of them RPBE), the mean absolute error was 0.41 eV (46% of the mean size) in rev-vdW-DF2, 0.50 (55%) in r²SCAN+rVV10, 0.35 (39%) in optB88-vdW and 0.16 (18%) in RPBE. On average rev-vdW-DF2 put the 7 from the gas 0.56 eV (77%) too low, the 5 splittings on the surface 0.29 eV (31%) too low and the 3 recombinations 0.28 eV (22%) too high. In rev-vdW-DF2, 29 differences between them of over 0.2 eV (0.87 on average) were 58% off, and 86% had the right sign. So rev-vdW-DF2 missed our pass mark (0.2 eV and 25%, with differences under 50% off and 85% right in sign). RPBE met it. Trends between faces are barely tested. No measured case had a halogen, a precursor or a large ligand, or was on Mo or a silicide.", "In all 26 whole reactions that were checked against tabulated enthalpies (of metal halides, carbonyls and RuO₄), all four methods put the way from the gaseous precursor to the film too far uphill, by a mean 1.6 to 1.9 eV a molecule (47% to 57% of the mean size). Their spread doesn't show this error, and how it's shared among the steps is unknown.", "A random 162 steps were searched again on PET-MAD alone, about three times as hard and from another seed. In rev-vdW-DF2 its top was over 0.1 eV lower (about 14% of a typical barrier) in 24, and that much higher in 11. Only 10 of the lower ones were converged saddles that lead to the products, and those were at most 0.5 eV lower.", "As a test of the program alone, VASP made r²SCAN+rVV10 single points on the same structures for 1099 steps of smaller fragments without spin. Its barriers differed from our DFT code's by a mean 0.004 eV (0.6% of their mean size), and by at most 0.03."], "outcome": "The top is a saddle that was converged on DFT's forces, with a negative curvature along its mode. DFT relaxations from its two sides gave the structures before and after it. Those could stop at 0.05 eV/Å, so either may be a shelf and no true minimum. The Al–Cl distance is already 2.97 Å in the minimum before this saddle, as such a bond is stretched in the reactant too.", "top_above_the_reactants_eV": {"rev-vdW-DF2": 0.26, "r²SCAN+rVV10": 0.36, "optB88-vdW": 0.21, "RPBE": 0.2, "range": "0.16 eV, 62% of their mean size (0.15 eV without RPBE)"}, "reaction_energy_eV": {"rev-vdW-DF2": 0.13, "r²SCAN+rVV10": 0.18, "optB88-vdW": 0.08, "RPBE": -0.02, "range": "0.20 eV, 195% of their mean size (0.10 eV without RPBE)", "signs": "too near zero to tell"}, "rates": {"about": "By transition-state theory, at kT/h over the highest in free energy of the top and the two sides, with no tunnelling, diffusion or count of equivalent paths. Where two fragments meet, a constant is per site, and is to be multiplied by both coverages. The adsorbate's atoms vibrate harmonically on a rigid slab, with imaginary modes and those under 50 cm⁻¹ raised to that, which understates the entropy of what is loosely bound.", "°C": [200, 300, 400], "forward": {"rev-vdW-DF2_zero_point_change_to_the_top_eV": -0.01, "rev-vdW-DF2_prefactor_over_the_top_at_300_°C_per_s": "1.0e+13", "log10_rate_constant_per_s": {"rev-vdW-DF2": [10.4, 10.8, 11.2], "r²SCAN+rVV10": [9.3, 9.9, 10.4], "optB88-vdW": [10.9, 11.3, 11.5], "RPBE": [11.0, 11.4, 11.6], "range": [1.7, 1.5, 1.2], "range_without_RPBE": [1.6, 1.4, 1.1]}}, "backward": {"rev-vdW-DF2_zero_point_change_to_the_top_eV": -0.01, "rev-vdW-DF2_prefactor_over_the_top_at_300_°C_per_s": "6.2e+12", "log10_rate_constant_per_s": {"rev-vdW-DF2": [11.5, 11.7, 11.9], "r²SCAN+rVV10": [11.0, 11.3, 11.5], "optB88-vdW": [11.5, 11.8, 12.0], "RPBE": [10.6, 11.0, 11.3], "range": [0.9, 0.8, 0.7], "range_without_RPBE": [0.5, 0.5, 0.5]}}}, "in_rev-vdW-DF2": {"apart": {"Al(CH3)2Cl2*": "Al to 2 Al and 2 Co; Cl to 1 Al and 2 Co (×2)", "Al(CH3)2Cl*": "Al to 2 Al and 2 Co; Cl to 1 Co", "Cl*": "Cl to 1 Al and 2 Co"}, "along_the_path": {"before": {"eV_against_the_top_on_the_structures_mesh": -0.2, "parting_Al1–Cl10_Å": 2.97, "bonded": "Al to 2 Al and 2 Co; Cl to 1 Al and 2 Co (×2)"}, "top": {"eV_against_the_top_on_the_structures_mesh": 0.0, "parting_Al1–Cl10_Å": 3.65, "bonded": "Al to 2 Al and 1 Co; Cl to 1 Al and 2 Co; Cl to 1 Al and 1 Co"}, "after": {"eV_against_the_top_on_the_structures_mesh": -0.15, "parting_Al1–Cl10_Å": 5.09, "bonded": "Al to 2 Al and 1 Co; Cl to 1 Al and 2 Co; Cl to 1 Co"}}, "at_the_top": {"bonds_to_the_slab_Å": {"Al1–Co(s)": [2.47], "Al1–Al(s)": [3.01, 3.12], "Cl10–Co(s)": [2.33, 2.35], "Cl10–Al(s)": [2.43], "Cl11–Co(s)": [2.33], "Cl11–Al(s)": [2.58]}, "own_bonds_Å": {"Al1–C2": 1.99, "Al1–C6": 1.98, "Al1–Cl11": 2.62}, "bader_charge_e": -0.75, "bader_charges_e": {"Al1": 2.06, "C2": -0.72, "C6": -0.72, "Cl10": -0.66, "Cl11": -0.7}, "work_function_eV": {"clean": 5.0, "with_it": 4.98}, "d_band_centre_of_the_bonded_atoms_when_clean_eV": -0.72, "largest_move_of_a_slab_atom_Å": 0.16, "wavenumbers_cm-1": "40i 47 60 61 89 102 115 128 132 142 147 154 205 224 230 544 581 588 639 655 698 1165 1174 1386 1387 1394 1396 2914 2915 2983 2985 2998 2998", "structure_Å": "Al1 0.00 0.00 2.17; C2 1.62 -0.62 3.15; H3 2.50 0.04 3.03; H4 1.36 -0.62 4.22; H5 1.94 -1.64 2.88; C6 -1.31 1.03 3.25; H7 -2.35 0.94 2.90; H8 -1.27 0.67 4.29; H9 -1.06 2.10 3.25; Cl10 2.38 2.73 1.73; Cl11 -1.13 -2.36 1.99; Al(s) 1.99 -0.51 -0.03; Al(s) -1.30 1.82 0.00; Co(s) -0.45 -0.46 -0.21; Al(s) 3.72 1.74 -0.03; Co(s) 2.70 4.08 -0.14; Co(s) 1.15 1.88 -0.09; Al(s) 0.42 -2.86 -0.01; Co(s) -2.08 -2.70 -0.11"}}, "doubts": ["Some of these results are doubtful; see the notes after them."], "notes_on_the_results": {"doubts": ["Al(CH3)2Cl2* is 0.56 eV higher in rev-vdW-DF2 in the lowest pose found with no bond past the usual limit.", "Al(CH3)2Cl2* has a pose 0.15 eV lower in rev-vdW-DF2 that counts as broken, though its Al–C distance is only 2.85 Å, so its energy depends on where a bond is taken to end."]}, "run_times": ["a search for a fragment's poses with the learned potential PET-MAD (75 atoms): 583 s on 16 vCPUs (AMD EPYC).", "a search for a step's saddles with the learned potential PET-MAD (75 atoms): 1,132 s on 16 vCPUs (AMD EPYC).", "rev-vdW-DF2 search for a saddle and its ends in our DFT code, with the learned potential PET-MAD choosing the steps, 4 runs (75 atoms): 243 to 980 s each on 16 vCPUs (AMD EPYC).", "rev-vdW-DF2 relaxation of a slab in our DFT code (64 atoms): 17 s on 16 vCPUs (AMD EPYC).", "rev-vdW-DF2 single point on a slab in our DFT code, with a search for lower electronic states, 3 runs (64 to 75 atoms): 11 to 517 s each on 16 vCPUs (AMD EPYC).", "r²SCAN+rVV10 single point on a slab in our DFT code, with a search for lower electronic states, 2 runs (64 to 75 atoms): 66 to 143 s each on 16 vCPUs (AMD EPYC).", "optB88-vdW single point on a slab in our DFT code, with a search for lower electronic states, 2 runs (64 to 75 atoms): 23 to 65 s each on 16 vCPUs (AMD EPYC).", "RPBE single point on a slab in our DFT code, with a search for lower electronic states, 2 runs (64 to 75 atoms): 18 to 33 s each on 16 vCPUs (AMD EPYC).", "searches for saddles and their ends with a learned potential, and not DFT (75 atoms): 13 s on one shared H100.", "rev-vdW-DF2 force constants of an adsorbate by finite differences in our DFT code, 2 runs (75 atoms): 442 to 575 s each on 16 vCPUs (AMD EPYC)."]}